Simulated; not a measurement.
{"series": "Interstitial C at the dislocations of 3C-SiC", "what_changes": "the dislocation", "about": "These values are gathered from the members' own records, and the series may have further members that aren't given here. A pair of members is compared in the methods that have both. The methods disagree on it if two put it in opposite orders, each by more than any stated margin, and it's otherwise too close to tell if one is within that margin. Signs are counted likewise. A percentage is null where the mean size is within the margin. Agreement between methods doesn't show that they're right.", "quantities": [{"quantity": "the binding energy at the best place found, with the Fermi level at mid-gap unless a note says otherwise, in eV (positive for attraction)", "methods_and_checks": ["Plane-wave PAW DFT, on periodic arrays of dislocations 1 to 4 nm apart. r²SCAN relaxed the structures, and the other methods are single points. This kind of calculation missed its small check against measurements. In Si, r²SCAN binds neutral O 44% and neutral B 90% more strongly than measured, and neutral Au 53% more weakly, though measurements average over sites. A weaker check of sites, mostly against images of nitride alloys, passed with 9 of 10: in eight cases in GaN, AlN and diamond (four from one experiment) r²SCAN puts the solute on the observed side of the core, as its size alone would, and in GaN it picks the dislocation that gathers more Al, but not the one that gathers more Mg. Binding energies in other hosts, and the charge levels, are unchecked."], "members": [{"member": "90° Shockley partial (C core; double period)", "note": "Its charge is 0 at the core and +1 in the perfect crystal.", "r²SCAN": 5.14, "HSE06": 5.05, "dielectric-dependent r²SCAN hybrid": 5.18}, {"member": "90° Shockley partial (Si core; double period)", "note": "Its charge is +1 at the core and +1 in the perfect crystal.", "r²SCAN": 3.89, "HSE06": 3.87, "dielectric-dependent r²SCAN hybrid": 3.93}, {"member": "30° Shockley partial (C core)", "note": "Its charge is +1 at the core and +1 in the perfect crystal. Its record lists doubts.", "r²SCAN": 4.67, "HSE06": 4.65, "dielectric-dependent r²SCAN hybrid": 4.79}, {"member": "30° Shockley partial (Si core)", "note": "Its charge is +1 at the core and +1 in the perfect crystal.", "r²SCAN": 2.32, "HSE06": 2.35, "dielectric-dependent r²SCAN hybrid": 2.38}, {"member": "Lomer edge dislocation (C core)", "note": "Its charge is +1 at the core and +1 in the perfect crystal. Its record lists doubts.", "r²SCAN": 2.73, "HSE06": 2.77, "dielectric-dependent r²SCAN hybrid": 2.82}, {"member": "Lomer edge dislocation (Si core)", "note": "Its charge is +1 at the core and +1 in the perfect crystal. Its record lists doubts.", "r²SCAN": 3.97, "HSE06": 3.96, "dielectric-dependent r²SCAN hybrid": 4.06}, {"member": "perfect screw dislocation (glide set)", "note": "Its charge is +2 at the core and +1 in the perfect crystal. Its record lists doubts.", "r²SCAN": 3.73, "HSE06": 3.88, "dielectric-dependent r²SCAN hybrid": 3.83}], "agreement": {"margin": 0.03, "all methods": {"on_each_member's_sign": {"agree": 7, "disagree": 0}, "on_each_pair's_order": {"agree": 20, "disagree": 0, "too_close_to_tell": 1}}, "HSE06 against r²SCAN": {"on_each_member's_sign": {"agree": 7, "disagree": 0}, "on_each_pair's_order": {"agree": 20, "disagree": 0, "too_close_to_tell": 1}, "mean_difference": 0.0114, "mean_absolute_difference_as_percent_of_the_mean_size": 1.4, "mean_absolute_difference_in_changes_between_members_as_percent_of_their_mean_size": 7.1}, "dielectric-dependent r²SCAN hybrid against r²SCAN": {"on_each_member's_sign": {"agree": 7, "disagree": 0}, "on_each_pair's_order": {"agree": 21, "disagree": 0}, "mean_difference": 0.0771, "mean_absolute_difference_as_percent_of_the_mean_size": 2.0, "mean_absolute_difference_in_changes_between_members_as_percent_of_their_mean_size": 3.1}}}]}